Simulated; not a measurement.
{"formula": "KGdCuS3", "space_group": "Cmcm", "property": "band gap", "method": {"name": "HSE06, without phonons or spin–orbit coupling", "program": "dft", "known_error": "In our tests on 44 magnetic insulators of 3d metals, HSE06 missed the measured gap, mostly an edge of absorption, by 0.7 eV on average, and was usually too wide."}, "notes": ["Whether the gap is direct is judged in the zone of the magnetic cell, which is twice as large as the crystal's primitive cell and folds its bands.", "HSE06 with spin–orbit coupling isn't set up here for magnets.", "The remaining notes are on the crystal's structure and ground state.", "r²SCAN can give a metal moments that are too large, or that the real one lacks, and can choose the wrong order."], "values": {"band_gap_eV": 0.49, "gap_type": "indirect", "least_direct_gap_eV": 0.86, "band_gap_with_spin_orbit_eV": null}, "structure": {"cell": {"a": 3.993, "b": 13.62, "c": 10.673}, "sites": [["K", "4c", 0, 0.2597, 0.25], ["Gd", "4a", 0, 0, 0], ["Cu", "4c", 0, 0.5428, 0.25], ["S", "4c", 0, 0.9505, 0.25], ["S", "8f", 0, 0.3718, 0.5667]], "relaxed_in": "r²SCAN", "starting_structure": "a calculated one from the Alexandria database"}, "ground_state": {"method": "r²SCAN", "program": "dft", "energy_above_hull_meV_per_atom": 74, "band_gap_eV": 0.0, "magnetic_order": "antiferromagnetic"}, "run_times": {"this_property": ["HSE06 single point with band energies, 3 runs (24 atoms, 32 k-points, spin-polarised): from 2.1 min (bands at 3 k-points) to 2.5 min (bands at 4 k-points) on 32 vCPUs (Intel Xeon), summing to 7.0 min.", "PBEsol+U single point, 2 runs (24 atoms, 6 k-points, spin-polarised): 13 to 20 s each on 4 vCPUs (Intel Xeon).", "PBEsol+U search for the lowest filling of the orbitals (24 atoms, 6 k-points, spin-polarised, light settings): 41 s on 4 vCPUs (Intel Xeon).", "Together these used 3.8 vCPU-hours."]}}